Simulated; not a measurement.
{"formula": "VFe2Al5", "space_group": "I4/mmm", "property": "magnetic moments under pressure", "method": {"name": "r²SCAN, from cells of slightly less and more volume with the shape and atoms relaxed, at 0 K", "program": "dft", "known_error": "In our tests of r²SCAN on three strongly magnetic metals, the net moment's fall with pressure was within 12% of the measured one in two of them, but three times too small in YFe₂, and in 29 crystals whose d ln m/d ln V was 1 or more, another meta-GGA found no magnetic order in half, and typically differed by a factor of two in the rest."}, "notes": ["The remaining notes are on the crystal's structure and ground state.", "r²SCAN puts the magnetic metals Cr, Fe and Co too low in energy beside many of their compounds, so one that has been made can seem unstable, most of all where that element is among its competing phases.", "r²SCAN can give a metal moments that are too large, or that the real one lacks, and can choose the wrong order."], "caution": "The crystal's structure or ground state is in some doubt; see the notes after the results.", "structure": {"cell": {"a": 3.765, "c": 15.347}, "sites": [["V", "2a", 0, 0, 0], ["Fe", "4e", 0, 0, 0.2504], ["Al", "2b", 0, 0, 0.5], ["Al", "8g", 0, 0.5, 0.133]], "relaxed_in": "r²SCAN", "starting_structure": "a guess, made by putting other elements into a known structure and scaling its cell"}, "values": {"log_moment_slope_with_log_volume": 1.11, "hydrostatic_bulk_modulus_GPa": 133}, "ground_state": {"method": "r²SCAN", "program": "dft", "energy_above_hull_meV_per_atom": 48, "magnetic_order": "antiferromagnetic", "kind_of_order_is_decided_in_this_method": false}, "notes_on_the_results": {"notes": ["With 2% less and more volume (steps of 0.02 in ln V), and the shape and atoms relaxed, in the same magnetic order, the pressure changes by +2.77 and −2.54 GPa, which is a bulk modulus of 133 GPa. Each 1% of volume changes a by 0.29% and c by 0.43%.", "The integral of the spin density's size, which is 0.68 μB per atom, changes by −2.22% when squeezed and by +2.20% when stretched, so d ln m/d ln V is 1.11.", "The remaining notes are on the crystal's structure and ground state.", "The magnetic order is undecided, since the lowest states are too close to rank with confidence."]}, "run_times": {"this_property": ["r²SCAN relaxation in a fixed cell, 7 runs (16 atoms, 392 k-points, spin-polarised): from 16 s (2 steps) to 58 s (3 steps) on 16 vCPUs, summing to 4.0 min."]}}